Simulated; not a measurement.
{"property": "capture of carriers at a defect's level", "host": "monoclinic HfO₂", "formula": "HfO2", "space_group": "P2_1/c", "defect": "an interstitial C", "symbol": "C_i", "level": "(0/-1)", "method": "Every value is calculated by DFT, and not measured, in our plane-wave PAW DFT code. Each is under its method's name: the screened hybrid HSE06; DD-r²SCAN, which is r²SCAN with a share of 1/ε∞ = 0.22 of unscreened exact exchange; the middle-range hybrid HISS; or plain r²SCAN, whose gap is too narrow. The cell has 144 sites, on r²SCAN's lattice, with one mean-value k-point and smooth cutoffs centred on 510 eV (HSE06 and HISS) and 540 eV (DD-r²SCAN and r²SCAN). Each charge's start came from a search of many sites, shapes and spins in r²SCAN and HSE06. HSE06 relaxed those starts. To find two states that a downhill path joins, one charge's structure is then given the other charge and relaxed. Each method relaxed both states at those spins, and followed each along the line through the minima, with closed shells kept unpolarised. Lower electronic states were searched for at both minima's structures, and not at the other points. The points take a looser SCF tolerance than the default, which moved a test's energy by under 0.2 meV. Where the carrier leaves its orbital on the defect, the difference of the two curves is extended as a straight line. Levels have Kumagai and Oba's correction (Phys. Rev. B 89, 195205), and count from that method's own band edges. The ions beyond the cell are added, as a second vibration that a point charge displaces, to the relaxation energies, Huang–Rhys factors, light, barriers and cross-sections. Cross-sections follow Alkauskas, Yan and Van de Walle (Phys. Rev. B 90, 075202), on each method's anharmonic curves. All take HSE06's electron–phonon coupling with the bands within 26 meV of the edge, uncorrected for the cell's charge, and a point charge's Sommerfeld factor at HSE06's harmonic mean mass. That analysis is by our own code. There is no spin–orbit coupling, dispersion term, vibrational entropy or narrowing of the gap by vibrations.", "lab_check": {"result": "This kind missed most of the marks that were set before it was compared with measurements. Only its levels passed. The figures are HSE06's, mostly for Si, Ge and GaN, and no gate oxide or silicon nitride was checked.", "levels": "Passed in HSE06 and DD-r²SCAN, and missed in the other two. 55 of 57 were found, and missed by 0.13 eV on average (10% of the gap), and by up to 0.67. DD-r²SCAN's missed by 0.13, HISS's by 0.18 and r²SCAN's by 0.28. Differences within a host missed by 0.14 eV, which is 90% of their mean size, though those over 0.2 eV had the right sign in 93% of pairs. The only three in oxides (Ga₂O₃ and ZnO) were all about 0.4 eV too shallow (34 to 71% of their depth). HSE06's gaps of GaN and AlN are 8% too narrow, and the other hybrids' 5 to 16% too wide. Oxides' gaps may be further off.", "relaxation_energies": "Missed. 20 were too large by 0.17 eV on average (53% of the measured mean), as an offset and not a factor, and the other hybrids' were larger still. In GaN about 0.07 eV of that comes from how the measured ones are defined. Changes within a host were good to 28%, and those over 0.1 eV had the right sign in 96% of pairs. Ten phonon energies were 37% too low, largely as they leave out the ions beyond the cell.", "light": "Missed. All 16 energies were too low, by 0.45 eV on average (17%; DD-r²SCAN's missed by 12% and HISS's by 11%) and by up to 1.3 in ZnO, though changes over 0.2 eV within a host all had the right sign. Ten widths in GaN were within 11% on average, but their order was unreliable.", "cross_sections": "Missed badly. 30 of 44 got a value. The 16 that release under three times their relaxation energy were off by a median factor of 10, and by up to 10⁵. The other 14 were off by a median factor of about 6,000, and by up to 10¹⁰ or more, nearly all too low, as were all 7 at attractive centres.", "barriers": "Missed. The cross-sections' own had a value for only 11, which missed by 0.02 eV on average, or as much as their size. Of the 16 classical barriers on the curves, 8 were under 0.1 eV, and the rest were 0.12 to 2.3 eV. So a high barrier or a small cross-section here doesn't show that the real capture is slow."}, "known_error": "A random sample, of 69 levels of 25 defects, was repeated in HSE06 in a cell about twice as large, at one k-point. In gaps over 2 eV the levels moved by 0.3% of the gap on average, the relaxation energies by 1.5% of their mean and the barriers by 5% of theirs. In narrower gaps those were 1.3%, 7% and 27%, the last mostly in a few cases. Cross-sections typically moved under twofold, but at worst by over 10⁵ (in Ge). By the later, fuller set of those repeats, about one in nine distances between the minima, and one in seven Huang–Rhys factors, moved by 10% or more. Searching 26 crossings in all coordinates changed their barriers by about 20% of their mean, and lowered 5 by over 0.1 eV. In a small cell, VASP's HSE06 repeated 172 sums of the two relaxation energies to 0.3% of their mean in the wider gaps, and to 0.5% in the narrower. In one more it ended in another electronic state, and was 55% higher. A barrier that rests on an extended curve is rough. Searching 47 defects again, with three times the random moves, found a state that was over 0.1 eV lower at 5 of their 154 stable charges (3%), all in oxides.", "definitions": "Q is the mass-weighted distance along the straight line from the higher charge's minimum (x = 0) to the lower's (x = 1). A charge's relaxation energy is its energy at the other's structure above its own minimum. Its phonon energy is from the cell's curvature along Q about that minimum, and its Huang–Rhys factor counts the phonons in its relaxation. A barrier on the curves is the least classical energy at which the two states meet, with the carrier at its band's edge. Tunnelling or a crossing off the line can make a real activation energy far lower, and a repulsive centre's field adds to it. Marcus's is (released − λ)²/4λ, for the mean relaxation energy λ, where the two are within twofold. A capture is inverted if it releases more than the final charge's relaxation energy. Light's energies are vertical ones, between the level and that band's edge. They're given where they lie in the gap and both charges keep the carrier on the defect, and don't show that it glows. A width is at half height, for a Gaussian. It takes one vibration along the line for all those in the cell, and so is narrower than they would give wherever soft and stiff ones both take part. A cross-section is for direct capture by many phonons alone, into one final structure, and is the coefficient over √(3kT/m), with the density-of-states mass. It leaves out capture through excited or hydrogen-like states, other vibrations, Auger capture and light, so a real one can be far larger. The carrier is taken to be in its band, though many oxides trap holes by themselves. A host's atom between the sites, with an empty site beside it, has sometimes just swung aside by about 1 Å, with its bonds whole. A small v is a vacancy.", "notes_with_values_in_HSE06_unless_they_name_another_method": ["In this host HSE06 traps a hole with no defect, about 0.11 eV from its band's edge. So a defect binds one only by as much as its level is deeper than that.", "Some of these results are doubtful; see the notes after them."], "band_gap_eV": {"HSE06": 5.72, "DD-r²SCAN": 6.58, "HISS": 6.58, "r²SCAN": 4.59}, "level_above_valence_band_eV": {"HSE06": 4.43, "DD-r²SCAN": 4.79, "HISS": 5.03, "r²SCAN": 3.59}, "distance_between_the_minima_u½Å": {"HSE06": 4.3, "DD-r²SCAN": 4.23, "HISS": 4.21, "r²SCAN": 4.27}, "longest_move_of_an_atom_Å": {"HSE06": 0.44, "DD-r²SCAN": 0.43, "HISS": 0.44, "r²SCAN": 0.43}, "part_of_each_relaxation_energy_from_ions_beyond_the_cell_eV": 0.28, "states": [{"charge": 0, "net_spin_μB": 0, "structure_in_HSE06": "One C lies between the sites, with 1 O at 1.35 Å and 3 Hf at 2.19 to 2.77 Å.", "relaxation_energy_eV": {"HSE06": 1.93, "DD-r²SCAN": 1.97, "HISS": 2.04, "r²SCAN": 1.82}, "phonon_energy_meV": {"HSE06": 29, "DD-r²SCAN": 30, "HISS": 31, "r²SCAN": 29}, "Huang_Rhys_factor": {"HSE06": 60.0, "DD-r²SCAN": 59.0, "HISS": 61.0, "r²SCAN": 56.0}}, {"charge": -1, "net_spin_μB": 1, "structure_in_HSE06": "One C lies between the sites, with 1 O at 1.45 Å and 3 Hf at 2.14 to 2.42 Å.", "relaxation_is_a_rough_one_from_an_extended_curve_in": "HSE06 and r²SCAN", "relaxation_energy_eV": {"HSE06": 1.76, "DD-r²SCAN": 1.78, "HISS": 1.84, "r²SCAN": 1.62}, "phonon_energy_meV": {"HSE06": 27, "DD-r²SCAN": 27, "HISS": 28, "r²SCAN": 26}, "Huang_Rhys_factor": {"HSE06": 58.0, "DD-r²SCAN": 58.0, "HISS": 59.0, "r²SCAN": 54.0}}], "electron_capture": {"reaction": "C_i(0) + e⁻ → C_i(-1)", "centre": "neutral", "energy_released_eV": {"HSE06": 1.29, "DD-r²SCAN": 1.79, "HISS": 1.55, "r²SCAN": 1.0}, "barrier_rests_on_an_extended_curve_in": "HSE06 and r²SCAN", "barrier_on_the_curves_eV": {"HSE06": 0.04, "DD-r²SCAN": 0.0, "HISS": 0.01, "r²SCAN": 0.07}, "Marcus's_barrier_eV": {"HSE06": 0.04, "DD-r²SCAN": 0.0, "HISS": 0.02, "r²SCAN": 0.08}, "absorbed_light_that_frees_the_carrier_eV": {"HSE06": 3.22, "DD-r²SCAN": 3.76, "HISS": 3.59, "r²SCAN": 2.81}, "direct_multiphonon_cross_section_at_300_K_cm²": {"HSE06": 1.6e-16, "DD-r²SCAN": 7e-16, "HISS": 3.7e-16, "r²SCAN": 4.5e-17}, "its_range_among_the_hybrids_in_decades": 0.6, "in_HSE06": {"coupling_eV_per_u½Å": 0.004, "coupling_taken_at": "C_i(-1)", "Sommerfeld_factor_at_300_K": 1.0, "coefficient_at_300_K_cm³_per_s": 1.5e-09, "cross_section_cm²": {"150 K": 1.7e-16, "450 K": 1.6e-16}, "its_activation_energy_near_300_K_eV": 0.0}}, "hole_capture": {"reaction": "C_i(-1) + h⁺ → C_i(0)", "centre": "attractive", "energy_released_eV": {"HSE06": 4.43, "DD-r²SCAN": 4.79, "HISS": 5.03, "r²SCAN": 3.59}, "Marcus's_barrier_eV": {"HSE06": 0.91, "DD-r²SCAN": 1.14, "HISS": 1.23, "r²SCAN": 0.51}, "emitted_light_eV": {"HSE06": 2.5, "DD-r²SCAN": 2.82, "HISS": 2.99, "r²SCAN": 1.77}, "its_width_at_0_K_eV": {"HSE06": 0.59, "DD-r²SCAN": 0.6, "HISS": 0.62, "r²SCAN": 0.57}, "absorbed_light_that_frees_the_carrier_eV": {"DD-r²SCAN": 6.57}, "doubts_on_the_cross_section": "An attractive centre often captures much faster through its hydrogen-like states.", "direct_multiphonon_cross_section_at_300_K_cm²": {"HSE06": "under 1e-24", "DD-r²SCAN": "under 1e-24", "HISS": "under 1e-24", "r²SCAN": 1.7e-21}, "in_HSE06": {"coupling_eV_per_u½Å": 0.0077, "coupling_taken_at": "C_i(-1)", "Sommerfeld_factor_at_300_K": 15.0}}, "agreement_between_methods": {"the_level_lies": {"in the gap's upper half": "HSE06, DD-r²SCAN, HISS and r²SCAN"}, "the_lower_barrier_on_the_curves_is": {"the electron's": "HSE06, DD-r²SCAN, HISS and r²SCAN"}, "the_electron's_capture_is": {"not inverted": "HSE06, HISS and r²SCAN", "inverted": "DD-r²SCAN"}, "the_hole's_capture_is": {"inverted": "HSE06, DD-r²SCAN, HISS and r²SCAN"}, "range_of_λ_among_the_hybrids_as_percent_of_its_mean": 5}, "atoms_in_HSE06": {"orbital_that_takes_the_carrier": "By Löwdin's projections at x = 0.5 and one k-point, which can make like atoms differ, it has 52% on C1 (mostly p), 9% on O2 (mostly p), 9% on Hf3 (mostly d), 7% on O1 (mostly p) and 6% on O3 (mostly p), and 1% on the half of the atoms that is furthest from the defect.", "bonds_and_near_distances_that_change_most_Å_from_0_to_-1": ["Hf3–C1 2.772 → 2.420", "Hf3–O1 2.362 → 2.225", "Hf2–O7 2.290 → 2.411", "O1–C1 1.353 → 1.455", "Hf2–O6 2.257 → 2.358", "Hf3–O8 2.045 → 2.133"], "columns": "atom | place at x = 0, in Å from the defect's middle | move to x = 1, in Å | moments at x = 0 and 1, in μB | Bader charges likewise", "nearest_atoms": ["C1 | 0.00 0.00 0.00 | 0.12 0.19 0.05 | 0.00 0.49 | 0.06 -0.51", "O1 | 0.17 1.20 -0.61 | 0.18 0.19 -0.13 | 0.00 0.10 | -1.33 -1.27", "O2 | 0.00 0.69 2.03 | -0.17 0.25 0.32 | 0.00 0.08 | -1.30 -1.33", "Hf1 | 1.68 -0.25 -1.38 | -0.04 0.01 -0.01 | 0.00 0.04 | 2.63 2.61", "O3 | -0.07 -1.31 -1.75 | 0.05 -0.11 -0.10 | 0.00 0.06 | -1.31 -1.34", "Hf2 | -1.62 -0.51 1.56 | 0.11 0.11 -0.01 | 0.00 0.01 | 2.70 2.70", "O4 | -0.63 -2.26 1.04 | 0.06 0.10 -0.07 | 0.00 0.00 | -1.35 -1.35", "O5 | -2.47 1.00 0.25 | -0.01 0.01 0.00 | 0.00 0.00 | -1.40 -1.40", "Hf3 | 1.24 2.12 1.29 | -0.07 -0.11 -0.05 | 0.00 0.13 | 2.76 2.71", "O6 | -2.85 -1.58 0.00 | 0.02 0.01 -0.01 | 0.00 0.00 | -1.41 -1.41", "O7 | -3.28 -1.67 2.62 | 0.01 0.02 0.00 | 0.00 0.00 | -1.41 -1.41", "O8 | 1.85 3.52 2.64 | -0.01 -0.04 -0.01 | 0.00 0.01 | -1.40 -1.41"]}, "curves_in_HSE06": {"columns": "x | Q in u½Å | the cell's energy in eV above its own minimum, of C_i(0) | of C_i(-1). Brackets mark a point that the curve leaves out, as one charge's electrons are changing their state there or before it, and a dash one that wasn't obtained.", "points": ["-1.10 | -4.72 | 2.608 | –", "-0.82 | -3.52 | 1.410 | –", "-0.55 | -2.35 | 0.612 | –", "-0.28 | -1.20 | 0.153 | (1.552)", "0.00 | 0.00 | 0.000 | (1.402)", "0.25 | 1.07 | 0.115 | 0.837", "0.50 | 2.15 | 0.443 | 0.383", "0.75 | 3.22 | 0.960 | 0.098", "1.00 | 4.30 | 1.645 | 0.000", "1.30 | 5.59 | 2.667 | 0.148", "1.60 | 6.89 | 3.890 | 0.612", "1.90 | 8.16 | 5.302 | 1.426", "2.19 | 9.41 | (6.926) | 2.638"]}, "host_crystal": {"primitive_cell_Å": ["5.1136 0.0000 -0.0068", "0.0000 5.1816 0.0000", "-0.8647 0.0000 5.2237"], "supercell_matrix": [[-1, 2, -1], [1, 2, 1], [2, -1, -1]], "nearest_image_Å": 12.4, "means_over_directions_in_r²SCAN": {"optical_permittivity": 4.55, "static_permittivity": 17.6, "mean_longitudinal_optical_phonon_meV": 83}, "masses_of_one_band_and_valley_in_HSE06": {"electron": {"density_of_states": 1.6, "harmonic_mean": 1.3}, "hole": {"density_of_states": 3.1, "harmonic_mean": 2.7}}}, "notes_on_the_results": {"notes_with_values_in_HSE06_unless_they_name_another_method": ["At the other charge's structure C_i(0) has a lower electronic state than the one whose values are given: by 0.11 eV in DD-r²SCAN (net spin 0 μB), 0.07 eV in HISS (net spin 0 μB) and 0.06 eV in r²SCAN (net spin 0 μB).", "This C_i(-1) lies 0.52 eV above the lowest that was found at that charge, and so is metastable. The level between the two charges' lowest states is at 3.91 eV from the valence band's edge.", "C_i(-1) is never the lowest charge (a negative U), by at least 0.23 eV: 0 and -2 are equal at 3.68 eV from the valence band's edge."]}, "run_times": ["HSE06 relaxation and search for lower electronic states in our DFT code, 4 runs (145 atoms): 28 to 39 s each on one H200.", "HSE06 in our DFT code: both charges' relaxations, the points of both curves, and the searches for lower electronic states (145 atoms): 266 s on one H200.", "HSE06 relaxation of the perfect supercell, and band edges in the primitive cell, in our DFT code (144 atoms): 19 s on one H200.", "HSE06 electron–phonon couplings with the band edges in our DFT code (145 atoms): 147 s on one H200.", "DD-r²SCAN in our DFT code: both charges' relaxations, the points of both curves, and the searches for lower electronic states (145 atoms): 277 s on one H200.", "DD-r²SCAN relaxation of the perfect supercell, and band edges in the primitive cell, in our DFT code (144 atoms): 17 s on one H200.", "HISS in our DFT code: both charges' relaxations, the points of both curves, and the searches for lower electronic states (145 atoms): 330 s on one H100.", "HISS relaxation of the perfect supercell, and band edges in the primitive cell, in our DFT code (144 atoms): 49 s on one H200.", "r²SCAN in our DFT code: both charges' relaxations, the points of both curves, and the searches for lower electronic states (145 atoms): 1,101 s on 32 vCPUs (Intel Xeon).", "r²SCAN relaxation of the perfect supercell, and band edges in the primitive cell, in our DFT code (144 atoms): 20 s on 32 vCPUs (AMD EPYC)."]}